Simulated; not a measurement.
{"material": "amorphous Si₅₁H₄₉ at 1.983 g/cm³", "nominal_atomic_percent": {"H": 49.0, "Si": 51.0}, "how_its_cells_were_made": "Learned potentials (NEPs) cooled 6 melts of about 151 atoms (starting temperature 1900 to 2100 K) at 4.2 to 4.6 K/ps, at the stated density. Of several coolings of each, the amorphous one of lowest energy was annealed by the learned potential PET-MAD. The amorphous ones were 6 from NEP89. VASP, in r²SCAN+rVV10 without spin, then relaxed each glass's atoms at 0 K. Springs hindered gas molecules from forming while it was hot. The density is an input. So fast a quench leaves far more dangling bonds than a real film has, and the composition may really crystallise or unmix.", "cells": 6, "density": {"method": "It's an input.", "g_per_cm3": 1.98}, "pressure": {"method": "The static pressure at that density, in r²SCAN+rVV10 by our DFT code.", "known_error": "It was within 1.5 GPa of VASP's in 19 films. It depends on the quench, and isn't a prediction of a deposited film's stress.", "gpa": 6.1}, "thermal_conductivity": {"method": "Calculated by the harmonic theory of Allen and Feldman, in r²SCAN+rVV10 without spin, by our plane-wave PAW DFT code. That relaxed each cell's atoms again at its volume, to 0.003 eV/Å, and found its force constants by perturbation theory, at 500 eV and the k-point (¼, ¼, ¼). They were interpolated to 4×4×4 wavevectors, with the long-ranged forces of the Born charges. A mode's diffusivity sums its couplings to the others by the heat flux, and we gave that sum's delta function a Gaussian's standard deviation of 1.1 meV, which is four spacings of the lower half of the modes. The modes have Bose–Einstein statistics, and the structure is frozen at every temperature. Anharmonicity, the long free paths of sound waves, any electrons' heat and a film's interfaces are left out.", "known_error": "It failed its check, and can read far too low. For 17 films of silicon nitride, silicon and carbon at room temperature, it gave a median 0.7 of the measured value, and 0.4 to 1.0 for eight in ten. It told them apart no better than one constant does. Hydrogenated silicon came out at a third of the measured value, and a bulk diamond-like carbon at under a tenth. Three carbon films read 0.8 to 1.5 at room temperature, and 0.4 to 0.9 at 100 K.", "numerical_tests": "In tests on ten networks' cells, more k-points moved the value at 300 K by 1% or less, and the Born charges' forces by up to 3%. Twice the atoms raised silicon's by 11%. VASP's force constants, with our own sum, agreed within about 1% in one cell.", "cautions": ["Some of these results are doubtful; see the notes after them."], "at_300_k_w_per_m_k": 0.547, "its_standard_error_over_the_cells": 0.009, "by_cell_at_300_k_w_per_m_k": {"1": 0.515, "2": 0.562, "3": 0.53, "4": 0.538, "5": 0.573, "6": 0.567}, "thermal_diffusivity_at_300_k_mm2_per_s": 0.288, "by_temperature_w_per_m_k": {"100 K": 0.329, "150 K": 0.416, "200 K": 0.475, "250 K": 0.517, "300 K": 0.547, "400 K": 0.585, "500 K": 0.606, "600 K": 0.619}, "notes_on_the_results": {"cautions": ["In cell 4, halving or doubling the Gaussian changes the value at 100 K by 10%."]}}, "minimum_thermal_conductivity": {"method": "Cahill and Pohl's formula, for comparison, with the speeds of sound from Voigt's averages of VASP's r²SCAN+rVV10 elastic constants. For those a learned potential proposed how the ions follow a strain.", "known_error": "For 17 films, the value at 300 K was a median 0.75 of the measured one, and 0.55 to 1.5 for eight in ten. It told them apart no better than one constant does.", "longitudinal_and_transverse_speeds_km_per_s": [6.69, 3.67], "at_300_k_w_per_m_k": 1.2, "at_high_temperature_w_per_m_k": 1.5}, "thermodynamics": {"method": "Our harmonic sums over the same r²SCAN+rVV10 modes of our DFT code, at constant volume.", "known_error": "They weren't checked against measurements. They leave out anharmonicity, expansion, the glass transition and the configurational entropy.", "heat_capacity_j_per_g_k": {"100 K": 0.344, "150 K": 0.533, "200 K": 0.705, "250 K": 0.846, "300 K": 0.958, "400 K": 1.11, "500 K": 1.22, "600 K": 1.29}, "vibrational_entropy_at_300_k_j_per_k_and_mole_of_atoms": 13.5, "zero_point_energy_mev_per_atom": 136.0}, "vibrations": {"method": "Our sums over the same harmonic r²SCAN+rVV10 modes and Allen–Feldman diffusivities of our DFT code, with the cells pooled. A participation ratio is 1 where all atoms share a mode's energy equally.", "known_error": "They weren't checked against measurements. In four cells of various glasses, VASP's wavenumbers agreed within about 5 cm⁻¹ (root mean square). So small a cell describes the lowest band poorly, and overstates a localised mode's participation ratio.", "columns": ["per cent of the modes", "their mean diffusivity in mm²/s", "per cent of the conductivity at 300 K", "their mean participation ratio at Γ", "per cent of the infrared intensity at Γ, by the Born charges of every cell"], "by_wavenumber_per_cm": {"0 to 100": [4.5, 0.908, 24.5, 0.28, 0.2], "100 to 200": [16.1, 0.453, 42.5, 0.31, 1.0], "200 to 300": [6.9, 0.208, 7.9, 0.2, 0.7], "300 to 400": [7.3, 0.186, 6.5, 0.24, 1.1], "400 to 500": [13.3, 0.145, 8.1, 0.28, 3.5], "500 to 600": [12.3, 0.117, 5.1, 0.22, 11.5], "600 to 700": [9.5, 0.138, 3.8, 0.13, 20.8], "700 to 800": [6.4, 0.082, 1.2, 0.08, 12.9], "800 to 900": [3.7, 0.027, 0.2, 0.05, 10.6], "900 to 1000": [3.5, 0.019, 0.1, 0.05, 4.3], "1000 to 1100": [0.3, 0.0, 0.0, 0.02, 0.2], "1900 to 2000": [0.1, 0.01, 0.0, 0.01, 2.7], "2000 to 2100": [0.6, 0.001, 0.0, 0.01, 2.2], "2100 to 2200": [6.6, 0.006, 0.0, 0.02, 15.1], "2200 to 2300": [8.5, 0.008, 0.0, 0.02, 10.7], "2300 to 2400": [0.4, 0.001, 0.0, 0.01, 0.2]}}, "dielectric_response": {"method": "Perturbation theory in r²SCAN+rVV10 by our DFT code, on a shifted 2×2×2 mesh, with the ions' part from the harmonic modes at Γ. One soft mode can dominate that part in a cell, so these are medians over every cell.", "known_error": "These weren't checked against measurements, and defect levels in a quenched cell's gap can inflate them. In 16 cells the electronic constant was a median 7% above that of a method in VASP, and the static one 11%.", "electronic_dielectric_constant": 8.86, "static_dielectric_constant": 10.8, "mean_born_charges_e": {"H": -0.56, "Si": 0.54}}, "run_times": ["r²SCAN+rVV10 relaxation, perturbation theory with a field and Allen–Feldman sums in our DFT code, 6 runs (151 atoms): 2,011 to 2,330 s each on 16 vCPUs (AMD EPYC)."]}